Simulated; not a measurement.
{"formula": "U3Al2Si3", "space_group": "I4cm", "property": "relaxed structure and formation energy", "method": {"name": "r²SCAN", "program": "dft", "known_error": "On compounds of Pa to Cm in our tests, with or without rVV10, it missed over 50 measured formation enthalpies by 0.07 to 0.08 eV per atom and 147 volumes by 2.2% on average."}, "notes": ["A learned potential took the relaxation's first steps, and DFT finished it. No distortion of lower symmetry was looked for, except any that an order of spins or orbitals brings, so the crystal may be unstable against one.", "The values with spin–orbit coupling rest on a further run, with no atom moved and the spins started along c. All the others leave it out. With Pa to Cm we haven't tested the coupling's effect on the formation energy against measurement, and it can differ much between functionals and between programs.", "The hull is built from a list of measured and predicted phases of these elements, in the same method. Most of those were relaxed by a learned potential and then loosely by DFT, which in a few left the potential's cell as it was.", "In our tests the cohesive energies of Th to Cm missed by up to 1 eV per atom.", "The states at the Fermi level are averaged over about 0.1 eV.", "A label such as U1 counts that element's sites, in the structure's order.", "The formation energy is relative to α-U, fcc Al and diamond Si.", "Our list of phases has no other structure of this formula, so none was compared.", "A partly filled 5f shell has several states in r²SCAN, and a calculation can end in one that is up to 0.1 eV per atom above the lowest, with another gap and another ranking of the magnetic orders. In our tests, r²SCAN's volumes for metals with moments on uranium ran from 4% too small to 7% too large.", "The moments on uranium are the spins alone, without the orbital moment, which opposes the spin and is usually as large or larger. The real moments on uranium, and their order, may be quite different, and in many such metals they vanish.", "Uranium has no stable isotope, so this crystal is radioactive.", "DFT can miss strong correlation in the 5f bands of uranium, so the real states at the Fermi level may be quite different.", "r²SCAN can give a metal moments that are too large, or that the real one lacks, and can choose the wrong order."], "caution": "Some of these results are doubtful; see the notes after them.", "structure": {"cell": {"a": 7.732, "c": 11.087}, "sites": [["U", "4a", 0, 0, 0], ["U", "8c", 0.159, 0.659, 0.224], ["Al", "8c", 0.1363, 0.6363, 0.9193], ["Si", "4a", 0, 0, 0.2519], ["Si", "8c", 0.1508, 0.6508, 0.5345]], "relaxed_in": "r²SCAN", "before_relaxation": {"source": "a calculated one from the Materials Project", "left_out_as_compressed": true, "compared_with": "the relaxed cell, which is over 3% larger"}}, "values": {"formation_energy_eV_per_atom": -0.371, "energy_above_hull_meV_per_atom": 7, "cohesive_energy_eV_per_atom": 5.07, "band_gap_eV": 0.0, "states_at_fermi_level_per_eV_per_atom": 0.62, "unenhanced_sommerfeld_coefficient_mJ_per_K2_per_mol_of_atoms": 1.47, "density_g_per_cm3": 8.54, "volume_Å3_per_atom": 20.71, "magnetic_order": "antiferromagnetic", "kind_of_order_is_decided_in_this_method": false, "net_moment_μB_per_formula_unit": 0.0, "formation_energy_with_spin_orbit_eV_per_atom": -0.386, "band_gap_with_spin_orbit_eV": 0.0, "states_at_fermi_level_with_spin_orbit_per_eV_per_atom": 0.79, "dimensions_of_bonding": 3, "is_polar": true, "nearest_neighbours_Å": {"Al–Si": 2.56, "U–Si": 2.75}, "neighbours": {"U1": "6 Si (1 at 2.75, 1 at 2.79 and 4 at 2.97 Å) and 4 Al at 3.13 Å", "U2": "6 Si at 2.93 to 3.44 Å, 4 Al (1 at 3.11, 2 at 3.15 and 1 at 3.39 Å) and 1 U at 3.48 Å", "Al": "3 Si (2 at 2.56 and 1 at 2.66 Å), 1 Al at 2.98 Å and 5 U (1 at 3.11, 2 at 3.13 and 2 at 3.15 Å)", "Si1": "6 U (1 at 2.75, 1 at 2.79 and 4 at 2.93 Å) [octahedron, angles 84 to 96°]", "Si2": "3 Al (2 at 2.56 and 1 at 2.66 Å) and 5 U (1 at 2.96, 2 at 2.97 and 2 at 3.19 Å) [1 more U at 3.44 Å]"}, "shortest_distances_of_other_pairs_Å": {"Si–Si": 3.3}, "lowest_mixture_of_other_formulas": [{"formula": "UAlSi", "space_group": "I4_1md", "share_of_atoms": 0.75, "formation_energy_eV_per_atom": -0.371, "structure_is_from": "our own calculations"}, {"formula": "U3Si5", "space_group": "P-62m", "share_of_atoms": 0.143, "formation_energy_eV_per_atom": -0.441, "structure_is_from": "our own calculations"}, {"formula": "U2Si", "space_group": "C2/c", "share_of_atoms": 0.107, "formation_energy_eV_per_atom": -0.344, "structure_is_from": "our own calculations"}], "energy_above_that_mixture_meV_per_atom": 7}, "notes_on_the_results": {"notes": ["The relaxed crystal is itself among the listed phases, one from the Materials Project, and the Materials Project or the COD lists a sample in its space group.", "The magnetic order is undecided, since the lowest states are too close to rank with confidence.", "A distortion to a lower symmetry strains the crystal by up to 0.2% and shifts atoms by up to 0.02 Å, which is averaged out in the structure that is given.", "Spin–orbit coupling's change in the states at the Fermi level is so large that it may come from a sharp peak in the density of states, and is then unreliable."]}, "run_times": {"relaxation_and_ground_state": ["The learned potential PET-OMat, first guess at the structure, which DFT may not use (16 atoms): 9 s on 4 vCPUs (Intel Xeon).", "r²SCAN single point, 5 runs (16 atoms): from 57 s (5×5×5 k-mesh, light settings) to 3.1 min (128 k-points, spin-polarised, light settings) on 4 vCPUs (AMD EPYC), summing to 11 min.", "r²SCAN single point, 24 runs (spin-polarised): from 67 s (16 atoms, 5×5×5 k-mesh, light settings) to 22 min (32 atoms, 64 k-points, light settings) on 16 vCPUs (AMD EPYC), summing to 2.5 h.", "r²SCAN single point (16 atoms, 300 k-points, spin-polarised): 13 min on 32 vCPUs (AMD EPYC).", "r²SCAN relaxation, 6 runs (spin-polarised): from 3.8 min (16 atoms, 5×5×5 k-mesh, 7 steps) to 61 min (32 atoms, 75 k-points, 10 steps) on 16 vCPUs (AMD EPYC), summing to 2.4 h.", "r²SCAN relaxation, 2 runs (32 atoms, spin-polarised): 78 min (150 k-points, 2 steps) and 85 min (75 k-points, 7 steps) on 32 vCPUs.", "r²SCAN relaxation, with its SCF unconverged, 2 runs (32 atoms, spin-polarised): 16 min (75 k-points) and 37 min (150 k-points) on 16 vCPUs (AMD EPYC).", "r²SCAN single point, with its SCF unconverged (16 atoms, 300 k-points, spin-polarised): 13 min on 16 vCPUs (AMD EPYC).", "r²SCAN single point with band energies, with its SCF unconverged, 2 runs (16 atoms, 300 k-points, bands at 292 k-points, spin-polarised): 13 to 23 min each on 16 vCPUs (AMD EPYC).", "r²SCAN single point with band energies (16 atoms, 300 k-points, bands at 292 k-points, spin-polarised): 14 min on 32 vCPUs (AMD EPYC).", "r²SCAN single point with density of states (16 atoms, 60 k-points, 480-point k-mesh for the density of states, spin-polarised): 7.2 min on 16 vCPUs (AMD EPYC).", "r²SCAN+SOC single point with density of states, with its SCF unconverged (16 atoms, 60 k-points, 480-point k-mesh for the density of states): 75 min on 16 vCPUs (AMD EPYC).", "r²SCAN+SOC single point with density of states (16 atoms, 60 k-points, 480-point k-mesh for the density of states): 45 min on 32 vCPUs (AMD EPYC).", "Together these used 253 vCPU-hours."]}}